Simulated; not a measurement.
{"formula": "Re2P", "space_group": "Pnma", "property": "the bulk modulus, at the volume where the RPA's energy is least", "method": {"name": "the RPA on the bulk modulus, starting from the crystal as relaxed in r²SCAN", "program": "VASP 6.6.1; our DFT code", "by_quantity": ["bulk modulus: RPA"], "in_general": "Exact exchange plus correlation in the random-phase approximation (RPA), on r²SCAN's orbitals (usually PBEsol's with Na), at five volumes, without vibrations. The ground state's method gives the curve's shape. Against measurements listed by Goldzak et al. (2022) and Levämäki et al. (2014), it missed on average by 2% for seven simple insulators, 4% for ten nonmagnetic transition metals and 7% for five soft metals. r²SCAN missed by 3, 8 and 6%. VASP gives the exchange and correlation energies, or our DFT code for a soft metal, and the other repeats them only in a separate check. Our own scripts choose the cells, combine and extrapolate the runs, and fit the curve.", "caveats": ["VASP freezes the 4f shell of Re, which can tilt the RPA's energy with the volume. In our tests at two volumes 15% apart, VASP favoured the smaller more than a second program, our DFT code, did, by 25 meV per atom in HfO₂, 11 in KTaO₃ and 15 in WO₃.", "The error allows for that.", "The error is judged from the energies' scatter and their changes with the settings, and from the error of the volume, on which a modulus depends steeply. It leaves out the RPA's own error."]}, "notes": ["VASP calculated the energy by the RPA, with exact exchange, on r²SCAN's orbitals, at 12.34, 12.98, 13.64, 14.34 and 15.08 Å³ per atom. The cell's shape changes as it does under a slight pressure in r²SCAN. At each volume, r²SCAN relaxed the atoms.", "VASP freezes the 4f shell of Re, which can tilt the RPA's energy with the volume. In our tests at two volumes 15% apart, VASP favoured the smaller more than a second program, our DFT code, did, by 25 meV per atom in HfO₂, 11 in KTaO₃ and 15 in WO₃. The error allows for that.", "The error is judged from the energies' scatter and their changes with the settings, and from the error of the volume, on which a modulus depends steeply. It leaves out the RPA's own error. The calculations went as far as 36 k-points, with reduced cutoffs on the finest mesh."], "structure": {"cell": {"a": 5.528, "b": 2.946, "c": 10.054}, "sites": [["Re", "4c", 0.1465, 0.25, 0.2131], ["Re", "4c", 0.1749, 0.25, 0.9354], ["P", "4c", 0.0987, 0.25, 0.602]], "relaxed_in": "r²SCAN", "starting_structure": "a measured one from the Crystallography Open Database"}, "values": {"bulk_modulus_by_the_RPA_in_GPa": 313}, "notes_on_the_results": {"notes": ["Bulk modulus by the RPA: 313 ± 41 GPa, at zero pressure and without vibrations. That is at 13.55 Å³ per atom, where its energy is least.", "From the same cells r²SCAN gives 311 GPa, at its own 13.64 Å³ per atom. The two methods' own moduli differ by no more than the error, so this doesn't settle which is the larger.", "At those volumes the RPA's energy lies 122, 22, 0, 35 and 134 meV per atom above the lowest of them, and r²SCAN's figures are 144, 34, 0, 32 and 121.", "r²SCAN's curve is scaled and tilted to fit the RPA's energies, which scatter about it by 2.5 meV per atom. The symmetry is kept, so nothing here tests whether the crystal is stable."], "on_the_method": {"uncertainty_of_the_calculation": {"bulk modulus": "41 GPa"}}}, "run_times": {"this_calculation": ["Our DFT code, r²SCAN relaxation in a fixed cell, 10 runs (12 atoms, 546 k-points): from 16 s (6 steps) to 80 s (11 steps) on 16 vCPUs, summing to 5.3 min."]}}